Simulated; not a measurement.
{"formula": "KTlCoCl4", "space_group": "P2_1/m", "property": "effective masses", "method": {"name": "r²SCAN+U+rVV10 without spin–orbit coupling or phonons, as the bare bands' conductivity masses, averaged over each edge's carriers at 300 K", "program": "The DFT code and BoltzTraP2 26.3.1"}, "notes": ["A carrier's mass is the harmonic mean over directions.", "The distance to the next band is the least at one k-point, among the states within 0.1 eV of the edge.", "The masses are averaged over magnetic domains.", "The moments are held in their order, which a real crystal may have lost at 300 K. Another order, even of nearly the same energy, can halve or double a heavy mass.", "Values are capped at 50 mₑ. A heavier mass is only rough, and the interpolation's noise can make it far too light.", "These masses can depend strongly on the U, and with the same U two codes differed by a quarter in one of our tests. Real carriers in such a crystal may hop as small polarons, which are left out.", "The remaining notes are on the crystal's structure and ground state.", "In our tests on five chlorides and bromides, the gap in r²SCAN with a U was up to 1.5 eV too narrow.", "r²SCAN+U+rVV10 can choose the wrong magnetic order, or give one to a crystal that really has none."], "caution": "Some of these results are doubtful; see the notes after them.", "values": {"electron_mass_mₑ": 33, "electron_masses_by_direction_mₑ": {"at 14° from c": 19, "along b": 49, "at 14° from the normal to the bc plane": "over 50"}, "electron_density_of_states_mass_mₑ": 12, "effective_density_of_conduction_states_at_300_K_per_cm3": 1.1e+21, "distance_to_the_next_conduction_band_of_its_spin_eV": 0.0, "hole_mass_mₑ": 4.9, "hole_masses_by_direction_mₑ": {"at 9° from a": 2.5, "along b": 7.5, "at 9° from the normal to the ab plane": 13}, "hole_density_of_states_mass_mₑ": 6.2, "effective_density_of_valence_states_at_300_K_per_cm3": 3.8e+20, "distance_to_the_next_valence_band_of_its_spin_eV": 0.0}, "structure": {"cell": {"a": 6.647, "b": 6.922, "c": 8.994, "beta": 110.65}, "sites": [["K", "2e", 0.1918, 0.25, 0.4139], ["Tl", "2e", 0.3188, 0.25, 0.969], ["Co", "2e", 0.7115, 0.25, 0.7827], ["Cl", "2e", 0.8835, 0.25, 0.0527], ["Cl", "2e", 0.9376, 0.25, 0.6447], ["Cl", "4f", 0.5133, 0.494, 0.2877]], "relaxed_in": "r²SCAN+U+rVV10 (U = 2.3 eV on Co)", "starting_structure": "a calculated one from the Alexandria database"}, "ground_state": {"method": "r²SCAN+U+rVV10", "program": "dft", "energy_above_hull_meV_per_atom": 16, "magnetic_order": "antiferromagnetic"}, "notes_on_the_results": {"notes": ["Electrons: 19.1 mₑ at 14° from c, 49.0 along b and 53 at 14° from the normal to the bc plane, with a harmonic mean of 32.7. Their density-of-states mass, with all bands and valleys, is 12.5 mₑ. At the edge's own wavevector, the next band of its spin lies 0.10 eV higher. Among the states within 0.1 eV of the edge, that vertical distance falls to zero.", "The magnetic cell is twice as large as the crystal's primitive cell. That folds the bands, so the next band can be the same one, brought from another wavevector."], "on_the_method": {"known_error": "We have no test on magnets or on bands as narrow as its electrons' and holes', whose masses depend strongly on the functional and the U, and whose real carriers often hop as small polarons."}}, "run_times": {"this_property": ["r²SCAN+U+rVV10 single point with band energies, 6 runs (28 atoms, 48 k-points, spin-polarised): from 38 s (bands at 2 k-points) to 4.6 min (bands at 297 k-points) on 16 vCPUs, summing to 16 min.", "BoltzTraP2, band interpolation and Boltzmann transport (28 atoms, 24 bands, 464 irreducible k-points): 10 s on 4 vCPUs (AMD EPYC).", "Together these used 4.2 vCPU-hours."]}}